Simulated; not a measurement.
{"material": "amorphous Sr₀.₇Sc₀.₃O₁.₁₅ on GaN", "family": "amorphous insulators on GaN and silicon carbide", "design": {"channel": "GaN", "host": "Sr", "guest": "Sc", "share": 0.3, "nitrogen": 0}, "what": "one periodic stack of amorphous Sr₀.₇Sc₀.₃O₁.₁₅ and GaN(0001), with two interfaces", "formula": "Ga120Sc16Sr37H18N120O70", "method": "Quenched from the melt with the learned potential PET-MAD, and partly relaxed in r²SCAN with the channel's inner planes held. The barriers use this stack's line-up, HSE06 edges for the channel, and dielectric-dependent PBE0 edges for the vibrating glass. The channel is two mirrored halves, whose backs are capped with hydrogen and face each other across a gap.", "check_against_measurements": {"summary": "Barriers for holes were compared with 18 photoemission values from three groups, mostly of simple oxides on GaN. A change of insulator within one group's values was 0.63 eV off, against 1.03 eV for predicting no change, but among the metal oxides alone it was hardly better than predicting no change. Barriers for electrons failed the same check (1.6 eV off, no better than no change), and oxynitrides, the interface's own dipole and the other properties are unchecked.", "properties": {"barrier for holes": {"bar": "missed, with an error in a change of 0.63 eV, where 0.5 was allowed and predicting no change gives 1.03", "least_change_taken_as_resolved": "0.65 eV"}}, "failed": {"barrier for electrons": "an error in a change of 1.63 eV, against a bar of 0.50 and 1.60 for predicting no change"}}, "known_limit": "Against 12 measured cases on GaN and SiC, ten of this method's conduction edges were within about 0.8 eV, as often high as low. MgO's was about 3 eV too low, and that of an oxide of Al and Ti 1.5 eV too high. So a change in the barrier for electrons between insulators was no better than predicting none.", "caveats": ["By our own rule, a cell is partly crystallised if its cations' strongest Bragg peak is over half a perfect crystal's. Glassy ones have 0.15 to 0.4 of it, and some lie between.", "The hybrid's gaps of these glasses can miss those of real films by about 2 eV either way. Silica's is 9.9 eV against a measured 8.9 (Afanas'ev and Stesmans, 2000), and MgO's barriers on GaN are 2.3 eV for holes and 0.1 for electrons, against a measured 1.2 and 2.8 (Supardan and colleagues, 2019)."], "quench_ps": 13.8, "partly_crystallised": false, "strongest_bragg_peak_of_the_cations": 0.465, "barriers_ev": {"electrons": 2.004, "holes": -0.359}, "r2scan_gap_at_one_k_point_ev": 0.848, "largest_force_left_ev_angstrom": 0.288, "structure_from_learned_potential": {"lattice_angstrom": [[9.567, 5.524, 0.0], [-9.567, 5.524, 0.0], [0.0, 0.0, 54.853]], "sites_fractional": [["Ga", 0.9992, 0.5042, 0.5134], ["Ga", 0.168, 0.8321, 0.5138], ["Ga", 0.9933, 0.9946, 0.5148], ["Ga", 0.1662, 0.333, 0.5057], ["Ga", 0.3324, 0.6691, 0.5129], ["Ga", 0.3391, 0.168, 0.5129], ["Ga", 0.5038, 0.5053, 0.5129], ["Ga", 0.666, 0.8463, 0.5125], ["Ga", 0.4995, 0.9989, 0.5014], ["Ga", 0.6644, 0.3285, 0.5125], ["Ga", 0.8323, 0.668, 0.5038], ["Ga", 0.839, 0.1683, 0.5123], ["N", 0.1656, 0.6659, 0.5004], ["N", 0.331, 0.9997, 0.499], ["N", 0.1654, 0.1627, 0.5017], ["N", 0.3355, 0.5014, 0.5004], ["N", 0.4965, 0.8297, 0.498], ["N", 0.5029, 0.3383, 0.5003], ["N", 0.6665, 0.6753, 0.5003], ["N", 0.8358, 0.0026, 0.4997], ["N", 0.6708, 0.167, 0.4992], ["N", 0.8294, 0.4974, 0.4997], ["N", 0.0026, 0.8352, 0.5], ["N", 0.0014, 0.3387, 0.4996], ["Ga", 0.1665, 0.6667, 0.4649], ["Ga", 0.3296, 0.9996, 0.4632], ["Ga", 0.1661, 0.1641, 0.4644], ["Ga", 0.3351, 0.5018, 0.4639], ["Ga", 0.4996, 0.8298, 0.4627], ["Ga", 0.5005, 0.3341, 0.4647], ["Ga", 0.6644, 0.6677, 0.4637], ["Ga", 0.834, 0.0002, 0.4645], ["Ga", 0.6703, 0.1697, 0.4631], ["Ga", 0.8333, 0.4977, 0.4635], ["Ga", 0.003, 0.8362, 0.4639], ["Ga", 0.9989, 0.3344, 0.4637], ["N", 0.0, 0.5, 0.4525], ["N", 0.1667, 0.8333, 0.4525], ["N", 0.0, 0.0, 0.4525], ["N", 0.1667, 0.3333, 0.4525], ["N", 0.3333, 0.6667, 0.4525], ["N", 0.3333, 0.1667, 0.4525], ["N", 0.5, 0.5, 0.4525], ["N", 0.6667, 0.8333, 0.4525], ["N", 0.5, 0.0, 0.4525], ["N", 0.6667, 0.3333, 0.4525], ["N", 0.8333, 0.6667, 0.4525], ["N", 0.8333, 0.1667, 0.4525], ["Ga", 0.0, 0.5, 0.4168], ["Ga", 0.1667, 0.8333, 0.4168], ["Ga", 0.0, 0.0, 0.4168], ["Ga", 0.1667, 0.3333, 0.4168], ["Ga", 0.3333, 0.6667, 0.4168], ["Ga", 0.3333, 0.1667, 0.4168], ["Ga", 0.5, 0.5, 0.4168], ["Ga", 0.6667, 0.8333, 0.4168], ["Ga", 0.5, 0.0, 0.4168], ["Ga", 0.6667, 0.3333, 0.4168], ["Ga", 0.8333, 0.6667, 0.4168], ["Ga", 0.8333, 0.1667, 0.4168], ["N", 0.1667, 0.6667, 0.4051], ["N", 0.3333, 1.0, 0.4051], ["N", 0.1667, 0.1667, 0.4051], ["N", 0.3333, 0.5, 0.4051], ["N", 0.5, 0.8333, 0.4051], ["N", 0.5, 0.3333, 0.4051], ["N", 0.6667, 0.6667, 0.4051], ["N", 0.8333, 1.0, 0.4051], ["N", 0.6667, 0.1667, 0.4051], ["N", 0.8333, 0.5, 0.4051], ["N", 0.0, 0.8333, 0.4051], ["N", 1.0, 0.3333, 0.4051], ["Ga", 0.1667, 0.6667, 0.3695], ["Ga", 0.3333, 1.0, 0.3695], ["Ga", 0.1667, 0.1667, 0.3695], ["Ga", 0.3333, 0.5, 0.3695], ["Ga", 0.5, 0.8333, 0.3695], ["Ga", 0.5, 0.3333, 0.3695], ["Ga", 0.6667, 0.6667, 0.3695], ["Ga", 0.8333, 1.0, 0.3695], ["Ga", 0.6667, 0.1667, 0.3695], ["Ga", 0.8333, 0.5, 0.3695], ["Ga", 0.0, 0.8333, 0.3695], ["Ga", 1.0, 0.3333, 0.3695], ["N", 0.0, 0.5, 0.3578], ["N", 0.1667, 0.8333, 0.3578], ["N", 0.0, 0.0, 0.3578], ["N", 0.1667, 0.3333, 0.3578], ["N", 0.3333, 0.6667, 0.3578], ["N", 0.3333, 0.1667, 0.3578], ["N", 0.5, 0.5, 0.3578], ["N", 0.6667, 0.8333, 0.3578], ["N", 0.5, 0.0, 0.3578], ["N", 0.6667, 0.3333, 0.3578], ["N", 0.8333, 0.6667, 0.3578], ["N", 0.8333, 0.1667, 0.3578], ["Ga", 0.0, 0.5, 0.3221], ["Ga", 0.1667, 0.8333, 0.3221], ["Ga", 0.0, 0.0, 0.3221], ["Ga", 0.1667, 0.3333, 0.3221], ["Ga", 0.3333, 0.6667, 0.3221], ["Ga", 0.3333, 0.1667, 0.3221], ["Ga", 0.5, 0.5, 0.3221], ["Ga", 0.6667, 0.8333, 0.3221], ["Ga", 0.5, 0.0, 0.3221], ["Ga", 0.6667, 0.3333, 0.3221], ["Ga", 0.8333, 0.6667, 0.3221], ["Ga", 0.8333, 0.1667, 0.3221], ["N", 0.1667, 0.6667, 0.3104], ["N", 0.3333, 1.0, 0.3104], ["N", 0.1667, 0.1667, 0.3104], ["N", 0.3333, 0.5, 0.3104], ["N", 0.5, 0.8333, 0.3104], ["N", 0.5, 0.3333, 0.3104], ["N", 0.6667, 0.6667, 0.3104], ["N", 0.8333, 1.0, 0.3104], ["N", 0.6667, 0.1667, 0.3104], ["N", 0.8333, 0.5, 0.3104], ["N", 0.0, 0.8333, 0.3104], ["N", 1.0, 0.3333, 0.3104], ["H", 0.3333, 1.0, 0.2918], ["H", 0.1667, 0.1667, 0.2918], ["H", 0.3333, 0.5, 0.2918], ["H", 0.5, 0.8333, 0.2918], ["H", 0.6667, 0.6667, 0.2918], ["H", 0.6667, 0.1667, 0.2918], ["H", 0.8333, 0.5, 0.2918], ["H", 0.0, 0.8333, 0.2918], ["H", 1.0, 0.3333, 0.2918], ["Ga", 0.0051, 0.5009, 0.0011], ["Ga", 0.1666, 0.8298, 0.0072], ["Ga", 0.0024, 0.0016, 0.9963], ["Ga", 0.167, 0.3326, 0.0009], ["Ga", 0.3377, 0.67, 0.9985], ["Ga", 0.3346, 0.1602, 0.9993], ["Ga", 0.4971, 0.4951, 0.9998], ["Ga", 0.6704, 0.832, 0.0072], ["Ga", 0.5072, 0.0009, 0.9982], ["Ga", 0.6728, 0.3352, 0.9973], ["Ga", 0.8363, 0.6605, 0.9956], ["Ga", 0.8337, 0.1637, 0.0014], ["N", 0.1732, 0.6672, 0.0133], ["N", 0.3377, 0.9962, 0.0115], ["N", 0.1678, 0.1634, 0.0112], ["N", 0.334, 0.5018, 0.0115], ["N", 0.5043, 0.8353, 0.012], ["N", 0.5027, 0.3295, 0.0108], ["N", 0.6699, 0.6625, 0.0104], ["N", 0.8387, 0.9981, 0.0125], ["N", 0.6678, 0.168, 0.0114], ["N", 0.8358, 0.5005, 0.0112], ["N", 0.9981, 0.8319, 0.0096], ["N", 0.0005, 0.3312, 0.0123], ["Ga", 0.1675, 0.6647, 0.0486], ["Ga", 0.3362, 0.002, 0.0479], ["Ga", 0.1668, 0.166, 0.0468], ["Ga", 0.3334, 0.5004, 0.0471], ["Ga", 0.4983, 0.8338, 0.0479], ["Ga", 0.5011, 0.3325, 0.0466], ["Ga", 0.6672, 0.6635, 0.0475], ["Ga", 0.8362, 0.002, 0.0482], ["Ga", 0.6666, 0.1677, 0.0469], ["Ga", 0.8329, 0.4996, 0.0467], ["Ga", 0.9967, 0.8331, 0.047], ["Ga", 0.0004, 0.3333, 0.0477], ["N", 0.0, 0.5, 0.059], ["N", 0.1667, 0.8333, 0.059], ["N", 0.0, 0.0, 0.059], ["N", 0.1667, 0.3333, 0.059], ["N", 0.3333, 0.6667, 0.059], ["N", 0.3333, 0.1667, 0.059], ["N", 0.5, 0.5, 0.059], ["N", 0.6667, 0.8333, 0.059], ["N", 0.5, 0.0, 0.059], ["N", 0.6667, 0.3333, 0.059], ["N", 0.8333, 0.6667, 0.059], ["N", 0.8333, 0.1667, 0.059], ["Ga", 0.0, 0.5, 0.0947], ["Ga", 0.1667, 0.8333, 0.0947], ["Ga", 0.0, 0.0, 0.0947], ["Ga", 0.1667, 0.3333, 0.0947], ["Ga", 0.3333, 0.6667, 0.0947], ["Ga", 0.3333, 0.1667, 0.0947], ["Ga", 0.5, 0.5, 0.0947], ["Ga", 0.6667, 0.8333, 0.0947], ["Ga", 0.5, 0.0, 0.0947], ["Ga", 0.6667, 0.3333, 0.0947], ["Ga", 0.8333, 0.6667, 0.0947], ["Ga", 0.8333, 0.1667, 0.0947], ["N", 0.1667, 0.6667, 0.1064], ["N", 0.3333, 1.0, 0.1064], ["N", 0.1667, 0.1667, 0.1064], ["N", 0.3333, 0.5, 0.1064], ["N", 0.5, 0.8333, 0.1064], ["N", 0.5, 0.3333, 0.1064], ["N", 0.6667, 0.6667, 0.1064], ["N", 0.8333, 1.0, 0.1064], ["N", 0.6667, 0.1667, 0.1064], ["N", 0.8333, 0.5, 0.1064], ["N", 0.0, 0.8333, 0.1064], ["N", 1.0, 0.3333, 0.1064], ["Ga", 0.1667, 0.6667, 0.142], ["Ga", 0.3333, 1.0, 0.142], ["Ga", 0.1667, 0.1667, 0.142], ["Ga", 0.3333, 0.5, 0.142], ["Ga", 0.5, 0.8333, 0.142], ["Ga", 0.5, 0.3333, 0.142], ["Ga", 0.6667, 0.6667, 0.142], ["Ga", 0.8333, 1.0, 0.142], ["Ga", 0.6667, 0.1667, 0.142], ["Ga", 0.8333, 0.5, 0.142], ["Ga", 0.0, 0.8333, 0.142], ["Ga", 1.0, 0.3333, 0.142], ["N", 0.0, 0.5, 0.1537], ["N", 0.1667, 0.8333, 0.1537], ["N", 0.0, 0.0, 0.1537], ["N", 0.1667, 0.3333, 0.1537], ["N", 0.3333, 0.6667, 0.1537], ["N", 0.3333, 0.1667, 0.1537], ["N", 0.5, 0.5, 0.1537], ["N", 0.6667, 0.8333, 0.1537], ["N", 0.5, 0.0, 0.1537], ["N", 0.6667, 0.3333, 0.1537], ["N", 0.8333, 0.6667, 0.1537], ["N", 0.8333, 0.1667, 0.1537], ["Ga", 0.0, 0.5, 0.1894], ["Ga", 0.1667, 0.8333, 0.1894], ["Ga", 0.0, 0.0, 0.1894], ["Ga", 0.1667, 0.3333, 0.1894], ["Ga", 0.3333, 0.6667, 0.1894], ["Ga", 0.3333, 0.1667, 0.1894], ["Ga", 0.5, 0.5, 0.1894], ["Ga", 0.6667, 0.8333, 0.1894], ["Ga", 0.5, 0.0, 0.1894], ["Ga", 0.6667, 0.3333, 0.1894], ["Ga", 0.8333, 0.6667, 0.1894], ["Ga", 0.8333, 0.1667, 0.1894], ["N", 0.1667, 0.6667, 0.2011], ["N", 0.3333, 1.0, 0.2011], ["N", 0.1667, 0.1667, 0.2011], ["N", 0.3333, 0.5, 0.2011], ["N", 0.5, 0.8333, 0.2011], ["N", 0.5, 0.3333, 0.2011], ["N", 0.6667, 0.6667, 0.2011], ["N", 0.8333, 1.0, 0.2011], ["N", 0.6667, 0.1667, 0.2011], ["N", 0.8333, 0.5, 0.2011], ["N", 0.0, 0.8333, 0.2011], ["N", 1.0, 0.3333, 0.2011], ["H", 0.3333, 1.0, 0.2197], ["H", 0.1667, 0.1667, 0.2197], ["H", 0.3333, 0.5, 0.2197], ["H", 0.5, 0.8333, 0.2197], ["H", 0.6667, 0.6667, 0.2197], ["H", 0.6667, 0.1667, 0.2197], ["H", 0.8333, 0.5, 0.2197], ["H", 0.0, 0.8333, 0.2197], ["H", 1.0, 0.3333, 0.2197], ["O", 0.8691, 0.1857, 0.5447], ["O", 0.4302, 0.6719, 0.5962], ["Sr", 0.9055, 0.7577, 0.9131], ["O", 0.0428, 0.7523, 0.5974], ["O", 0.8255, 0.1369, 0.9684], ["O", 0.8238, 0.5384, 0.6898], ["Sc", 0.8696, 0.2245, 0.6163], ["O", 0.0764, 0.6562, 0.9218], ["O", 0.6594, 0.3092, 0.8083], ["Sr", 0.5286, 0.9085, 0.62], ["Sc", 0.3097, 0.1753, 0.9054], ["O", 0.6585, 0.0558, 0.919], ["Sr", 0.4962, 0.1972, 0.6209], ["O", 0.9014, 0.2299, 0.7792], ["O", 0.0146, 0.2833, 0.8396], ["Sc", 0.1959, 0.8809, 0.6239], ["Sc", 0.5276, 0.7012, 0.565], ["Sr", 0.6619, 0.8111, 0.6858], ["Sc", 0.9962, 0.1791, 0.9478], ["Sr", 0.474, 0.128, 0.7856], ["Sr", 0.7873, 0.3433, 0.8892], ["Sr", 0.8856, 0.5309, 0.6243], ["O", 0.306, 0.9984, 0.9044], ["O", 0.2132, 0.3086, 0.7554], ["Sr", 0.0132, 0.2891, 0.7342], ["O", 0.9714, 0.5019, 0.5459], ["O", 0.9622, 0.9621, 0.5472], ["O", 0.9598, 0.3971, 0.5943], ["Sr", 0.0154, 0.9847, 0.7154], ["Sr", 0.2705, 0.1439, 0.6674], ["O", 0.1516, 0.2203, 0.6966], ["Sr", 0.4942, 0.9652, 0.8865], ["O", 0.7065, 0.1078, 0.5855], ["O", 0.4529, 0.3515, 0.9223], ["O", 0.0774, 0.7401, 0.6505], ["O", 0.3548, 0.9529, 0.5946], ["Sr", 0.4872, 0.5239, 0.8887], ["O", 0.0461, 0.5357, 0.9694], ["Sc", 0.6957, 0.1686, 0.9481], ["Sc", 0.9085, 0.5006, 0.9435], ["O", 0.6307, 0.4788, 0.8641], ["O", 0.7376, 0.2727, 0.632], ["O", 0.725, 0.7977, 0.5836], ["Sc", 0.8223, 0.0082, 0.5694], ["O", 0.6596, 0.2945, 0.5453], ["Sr", 0.8976, 0.1386, 0.6749], ["O", 0.773, 0.497, 0.9182], ["O", 0.9838, 0.529, 0.8654], ["O", 0.2161, 0.4915, 0.8788], ["Sr", 0.2032, 0.5277, 0.9402], ["Sr", 0.2734, 0.8418, 0.6837], ["O", 0.9236, 0.3253, 0.9301], ["Sc", 0.5305, 0.3618, 0.5639], ["Sr", 0.697, 0.2854, 0.7099], ["Sr", 0.2892, 0.8815, 0.9434], ["Sr", 0.1907, 0.9536, 0.8592], ["O", 0.6399, 0.885, 0.5439], ["Sc", 0.1115, 0.4868, 0.8461], ["O", 0.9868, 0.0126, 0.9634], ["Sc", 0.3211, 0.2963, 0.952], ["O", 0.6964, 0.4762, 0.5864], ["O", 0.1913, 0.5632, 0.814], ["Sc", 0.8368, 0.3212, 0.5653], ["Sr", 0.0831, 0.2375, 0.8792], ["O", 0.7611, 0.6476, 0.6432], ["Sc", 0.6407, 0.5127, 0.9414], ["Sr", 0.3683, 0.3636, 0.7217], ["Sr", 0.5627, 0.5538, 0.6143], ["Sr", 0.3544, 0.8202, 0.8192], ["Sr", 0.7564, 0.1649, 0.8231], ["O", 0.3713, 0.9724, 0.6461], ["O", 0.3193, 0.0197, 0.8208], ["O", 0.3558, 0.6806, 0.5453], ["Sr", 0.1324, 0.335, 0.7949], ["O", 0.2804, 0.7876, 0.8625], ["O", 0.637, 0.1612, 0.8609], ["O", 0.4672, 0.2456, 0.6961], ["O", 0.913, 0.9029, 0.6758], ["Sr", 0.1931, 0.266, 0.6128], ["O", 0.828, 0.6376, 0.9624], ["Sc", 0.1945, 0.6604, 0.8904], ["O", 0.5659, 0.9762, 0.7966], ["O", 0.9556, 0.8273, 0.872], ["Sr", 0.7063, 0.0347, 0.7601], ["O", 0.4027, 0.3466, 0.6416], ["O", 0.7059, 0.9456, 0.648], ["O", 0.1578, 0.207, 0.9224], ["O", 0.0649, 0.7996, 0.7024], ["O", 0.4798, 0.4744, 0.9665], ["O", 0.3199, 0.1353, 0.9659], ["O", 0.3666, 0.7414, 0.9127], ["O", 0.0315, 0.2772, 0.6405], ["Sr", 0.8213, 0.393, 0.7739], ["Sr", 0.5687, 0.8215, 0.9403], ["Sr", 0.1758, 0.656, 0.5747], ["O", 0.1635, 0.3256, 0.9668], ["Sr", 0.2066, 0.4429, 0.6738], ["O", 0.5214, 0.0087, 0.9649], ["O", 0.2842, 0.2116, 0.8719], ["O", 0.4788, 0.5665, 0.6918], ["O", 0.1581, 0.0359, 0.6244], ["O", 0.3587, 0.7058, 0.9663], ["Sr", 0.5066, 0.2595, 0.8434], ["Sc", 0.0041, 0.5515, 0.7058], ["Sc", 0.93, 0.7295, 0.6733], ["O", 0.9498, 0.4759, 0.7383], ["Sr", 0.8824, 0.9014, 0.6278], ["O", 0.9512, 0.0975, 0.5967], ["O", 0.1746, 0.8377, 0.5462], ["O", 0.6386, 0.2022, 0.7506], ["O", 0.8101, 0.0146, 0.7191], ["Sr", 0.1858, 0.0217, 0.5736], ["O", 0.3732, 0.1681, 0.5449], ["O", 0.2025, 0.6207, 0.695], ["Sr", 0.4957, 0.0184, 0.5596], ["O", 0.6991, 0.3444, 0.9634], ["Sr", 0.5905, 0.4602, 0.6721], ["Sr", 0.8476, 0.6237, 0.8489], ["Sr", 0.8705, 0.6992, 0.5677], ["O", 0.9475, 0.352, 0.6944], ["O", 0.5315, 0.5303, 0.5462], ["O", 0.646, 0.6678, 0.9221], ["O", 0.3946, 0.2896, 0.5894]]}, "structure_after_r2scan": {"lattice_angstrom": [[9.567, 5.524, 0.0], [-9.567, 5.524, 0.0], [0.0, 0.0, 54.853]], "sites_fractional": [["Ga", 0.9986, 0.504, 0.5139], ["Ga", 0.1713, 0.8343, 0.5143], ["Ga", 0.9903, 0.9919, 0.5148], ["Ga", 0.165, 0.3326, 0.5066], ["Ga", 0.3303, 0.6673, 0.5129], ["Ga", 0.3381, 0.1694, 0.5136], ["Ga", 0.5031, 0.5055, 0.5133], ["Ga", 0.6647, 0.8454, 0.5127], ["Ga", 0.5015, 0.9988, 0.5029], ["Ga", 0.6637, 0.3297, 0.5137], ["Ga", 0.8332, 0.6685, 0.5046], ["Ga", 0.8399, 0.1681, 0.5126], ["N", 0.1648, 0.6665, 0.5003], ["N", 0.3346, 0.0031, 0.4993], ["N", 0.1636, 0.1621, 0.5017], ["N", 0.3347, 0.5001, 0.5003], ["N", 0.4951, 0.8287, 0.498], ["N", 0.5025, 0.3386, 0.5005], ["N", 0.6669, 0.6753, 0.5004], ["N", 0.8341, 0.0017, 0.4996], ["N", 0.6715, 0.1683, 0.4997], ["N", 0.8282, 0.4972, 0.4999], ["N", 0.0041, 0.8347, 0.5], ["N", 0.0014, 0.339, 0.4996], ["Ga", 0.1662, 0.6667, 0.4652], ["Ga", 0.3307, 0.0001, 0.4638], ["Ga", 0.166, 0.1642, 0.4649], ["Ga", 0.3348, 0.5014, 0.4643], ["Ga", 0.4992, 0.8303, 0.4631], ["Ga", 0.5006, 0.3342, 0.4652], ["Ga", 0.6646, 0.6679, 0.4641], ["Ga", 0.8338, 0.0002, 0.4647], ["Ga", 0.6701, 0.1696, 0.4638], ["Ga", 0.8329, 0.4976, 0.4641], ["Ga", 0.0032, 0.836, 0.4643], ["Ga", 0.9992, 0.3346, 0.4641], ["N", 0.0, 0.5, 0.4525], ["N", 0.1667, 0.8333, 0.4525], ["N", 0.0, 0.0, 0.4525], ["N", 0.1667, 0.3333, 0.4525], ["N", 0.3333, 0.6667, 0.4525], ["N", 0.3333, 0.1667, 0.4525], ["N", 0.5, 0.5, 0.4525], ["N", 0.6667, 0.8333, 0.4525], ["N", 0.5, 0.0, 0.4525], ["N", 0.6667, 0.3333, 0.4525], ["N", 0.8333, 0.6667, 0.4525], ["N", 0.8333, 0.1667, 0.4525], ["Ga", 0.0, 0.5, 0.4168], ["Ga", 0.1667, 0.8333, 0.4168], ["Ga", 0.0, 0.0, 0.4168], ["Ga", 0.1667, 0.3333, 0.4168], ["Ga", 0.3333, 0.6667, 0.4168], ["Ga", 0.3333, 0.1667, 0.4168], ["Ga", 0.5, 0.5, 0.4168], ["Ga", 0.6667, 0.8333, 0.4168], ["Ga", 0.5, 0.0, 0.4168], ["Ga", 0.6667, 0.3333, 0.4168], ["Ga", 0.8333, 0.6667, 0.4168], ["Ga", 0.8333, 0.1667, 0.4168], ["N", 0.1667, 0.6667, 0.4051], ["N", 0.3333, 1.0, 0.4051], ["N", 0.1667, 0.1667, 0.4051], ["N", 0.3333, 0.5, 0.4051], ["N", 0.5, 0.8333, 0.4051], ["N", 0.5, 0.3333, 0.4051], ["N", 0.6667, 0.6667, 0.4051], ["N", 0.8333, 1.0, 0.4051], ["N", 0.6667, 0.1667, 0.4051], ["N", 0.8333, 0.5, 0.4051], ["N", 0.0, 0.8333, 0.4051], ["N", 1.0, 0.3333, 0.4051], ["Ga", 0.1667, 0.6667, 0.3695], ["Ga", 0.3333, 1.0, 0.3695], ["Ga", 0.1667, 0.1667, 0.3695], ["Ga", 0.3333, 0.5, 0.3695], ["Ga", 0.5, 0.8333, 0.3695], ["Ga", 0.5, 0.3333, 0.3695], ["Ga", 0.6667, 0.6667, 0.3695], ["Ga", 0.8333, 1.0, 0.3695], ["Ga", 0.6667, 0.1667, 0.3695], ["Ga", 0.8333, 0.5, 0.3695], ["Ga", 0.0, 0.8333, 0.3695], ["Ga", 1.0, 0.3333, 0.3695], ["N", 0.0, 0.5, 0.3578], ["N", 0.1667, 0.8333, 0.3578], ["N", 0.0, 0.0, 0.3578], ["N", 0.1667, 0.3333, 0.3578], ["N", 0.3333, 0.6667, 0.3578], ["N", 0.3333, 0.1667, 0.3578], ["N", 0.5, 0.5, 0.3578], ["N", 0.6667, 0.8333, 0.3578], ["N", 0.5, 0.0, 0.3578], ["N", 0.6667, 0.3333, 0.3578], ["N", 0.8333, 0.6667, 0.3578], ["N", 0.8333, 0.1667, 0.3578], ["Ga", 0.0, 0.5, 0.3221], ["Ga", 0.1667, 0.8333, 0.3221], ["Ga", 0.0, 0.0, 0.3221], ["Ga", 0.1667, 0.3333, 0.3221], ["Ga", 0.3333, 0.6667, 0.3221], ["Ga", 0.3333, 0.1667, 0.3221], ["Ga", 0.5, 0.5, 0.3221], ["Ga", 0.6667, 0.8333, 0.3221], ["Ga", 0.5, 0.0, 0.3221], ["Ga", 0.6667, 0.3333, 0.3221], ["Ga", 0.8333, 0.6667, 0.3221], ["Ga", 0.8333, 0.1667, 0.3221], ["N", 0.1667, 0.6667, 0.3104], ["N", 0.3333, 1.0, 0.3104], ["N", 0.1667, 0.1667, 0.3104], ["N", 0.3333, 0.5, 0.3104], ["N", 0.5, 0.8333, 0.3104], ["N", 0.5, 0.3333, 0.3104], ["N", 0.6667, 0.6667, 0.3104], ["N", 0.8333, 1.0, 0.3104], ["N", 0.6667, 0.1667, 0.3104], ["N", 0.8333, 0.5, 0.3104], ["N", 0.0, 0.8333, 0.3104], ["N", 1.0, 0.3333, 0.3104], ["H", 0.3333, 1.0, 0.2918], ["H", 0.1667, 0.1667, 0.2918], ["H", 0.3333, 0.5, 0.2918], ["H", 0.5, 0.8333, 0.2918], ["H", 0.6667, 0.6667, 0.2918], ["H", 0.6667, 0.1667, 0.2918], ["H", 0.8333, 0.5, 0.2918], ["H", 0.0, 0.8333, 0.2918], ["H", 1.0, 0.3333, 0.2918], ["Ga", 0.0029, 0.5037, 0.0004], ["Ga", 0.1643, 0.8274, 0.0065], ["Ga", 0.0025, 0.0036, 0.9972], ["Ga", 0.1639, 0.3334, 0.0007], ["Ga", 0.3366, 0.6688, 0.9984], ["Ga", 0.3327, 0.1614, 0.999], ["Ga", 0.4941, 0.4938, 0.9999], ["Ga", 0.6691, 0.8335, 0.0066], ["Ga", 0.5032, 0.0006, 0.9973], ["Ga", 0.6708, 0.334, 0.9983], ["Ga", 0.8299, 0.6584, 0.9962], ["Ga", 0.8287, 0.1609, 0.0006], ["N", 0.1726, 0.6665, 0.0134], ["N", 0.3342, 0.9962, 0.0113], ["N", 0.1679, 0.1666, 0.0115], ["N", 0.3315, 0.5006, 0.0118], ["N", 0.5027, 0.836, 0.0118], ["N", 0.5009, 0.3294, 0.0111], ["N", 0.6656, 0.6627, 0.0108], ["N", 0.8374, 0.9986, 0.0127], ["N", 0.6646, 0.1653, 0.0116], ["N", 0.834, 0.5008, 0.0117], ["N", 0.996, 0.8307, 0.0097], ["N", 0.9961, 0.3314, 0.0115], ["Ga", 0.1675, 0.6648, 0.0483], ["Ga", 0.3358, 0.0018, 0.0474], ["Ga", 0.1671, 0.1668, 0.0467], ["Ga", 0.333, 0.5002, 0.047], ["Ga", 0.4982, 0.8341, 0.0474], ["Ga", 0.5007, 0.3324, 0.0465], ["Ga", 0.6666, 0.6638, 0.0472], ["Ga", 0.8358, 0.0019, 0.048], ["Ga", 0.6661, 0.1671, 0.0467], ["Ga", 0.8328, 0.4996, 0.0467], ["Ga", 0.9966, 0.833, 0.0467], ["Ga", 0.9995, 0.3332, 0.047], ["N", 0.0, 0.5, 0.059], ["N", 0.1667, 0.8333, 0.059], ["N", 0.0, 0.0, 0.059], ["N", 0.1667, 0.3333, 0.059], ["N", 0.3333, 0.6667, 0.059], ["N", 0.3333, 0.1667, 0.059], ["N", 0.5, 0.5, 0.059], ["N", 0.6667, 0.8333, 0.059], ["N", 0.5, 0.0, 0.059], ["N", 0.6667, 0.3333, 0.059], ["N", 0.8333, 0.6667, 0.059], ["N", 0.8333, 0.1667, 0.059], ["Ga", 0.0, 0.5, 0.0947], ["Ga", 0.1667, 0.8333, 0.0947], ["Ga", 0.0, 0.0, 0.0947], ["Ga", 0.1667, 0.3333, 0.0947], ["Ga", 0.3333, 0.6667, 0.0947], ["Ga", 0.3333, 0.1667, 0.0947], ["Ga", 0.5, 0.5, 0.0947], ["Ga", 0.6667, 0.8333, 0.0947], ["Ga", 0.5, 0.0, 0.0947], ["Ga", 0.6667, 0.3333, 0.0947], ["Ga", 0.8333, 0.6667, 0.0947], ["Ga", 0.8333, 0.1667, 0.0947], ["N", 0.1667, 0.6667, 0.1064], ["N", 0.3333, 1.0, 0.1064], ["N", 0.1667, 0.1667, 0.1064], ["N", 0.3333, 0.5, 0.1064], ["N", 0.5, 0.8333, 0.1064], ["N", 0.5, 0.3333, 0.1064], ["N", 0.6667, 0.6667, 0.1064], ["N", 0.8333, 1.0, 0.1064], ["N", 0.6667, 0.1667, 0.1064], ["N", 0.8333, 0.5, 0.1064], ["N", 0.0, 0.8333, 0.1064], ["N", 1.0, 0.3333, 0.1064], ["Ga", 0.1667, 0.6667, 0.142], ["Ga", 0.3333, 1.0, 0.142], ["Ga", 0.1667, 0.1667, 0.142], ["Ga", 0.3333, 0.5, 0.142], ["Ga", 0.5, 0.8333, 0.142], ["Ga", 0.5, 0.3333, 0.142], ["Ga", 0.6667, 0.6667, 0.142], ["Ga", 0.8333, 1.0, 0.142], ["Ga", 0.6667, 0.1667, 0.142], ["Ga", 0.8333, 0.5, 0.142], ["Ga", 0.0, 0.8333, 0.142], ["Ga", 1.0, 0.3333, 0.142], ["N", 0.0, 0.5, 0.1537], ["N", 0.1667, 0.8333, 0.1537], ["N", 0.0, 0.0, 0.1537], ["N", 0.1667, 0.3333, 0.1537], ["N", 0.3333, 0.6667, 0.1537], ["N", 0.3333, 0.1667, 0.1537], ["N", 0.5, 0.5, 0.1537], ["N", 0.6667, 0.8333, 0.1537], ["N", 0.5, 0.0, 0.1537], ["N", 0.6667, 0.3333, 0.1537], ["N", 0.8333, 0.6667, 0.1537], ["N", 0.8333, 0.1667, 0.1537], ["Ga", 0.0, 0.5, 0.1894], ["Ga", 0.1667, 0.8333, 0.1894], ["Ga", 0.0, 0.0, 0.1894], ["Ga", 0.1667, 0.3333, 0.1894], ["Ga", 0.3333, 0.6667, 0.1894], ["Ga", 0.3333, 0.1667, 0.1894], ["Ga", 0.5, 0.5, 0.1894], ["Ga", 0.6667, 0.8333, 0.1894], ["Ga", 0.5, 0.0, 0.1894], ["Ga", 0.6667, 0.3333, 0.1894], ["Ga", 0.8333, 0.6667, 0.1894], ["Ga", 0.8333, 0.1667, 0.1894], ["N", 0.1667, 0.6667, 0.2011], ["N", 0.3333, 1.0, 0.2011], ["N", 0.1667, 0.1667, 0.2011], ["N", 0.3333, 0.5, 0.2011], ["N", 0.5, 0.8333, 0.2011], ["N", 0.5, 0.3333, 0.2011], ["N", 0.6667, 0.6667, 0.2011], ["N", 0.8333, 1.0, 0.2011], ["N", 0.6667, 0.1667, 0.2011], ["N", 0.8333, 0.5, 0.2011], ["N", 0.0, 0.8333, 0.2011], ["N", 1.0, 0.3333, 0.2011], ["H", 0.3333, 1.0, 0.2197], ["H", 0.1667, 0.1667, 0.2197], ["H", 0.3333, 0.5, 0.2197], ["H", 0.5, 0.8333, 0.2197], ["H", 0.6667, 0.6667, 0.2197], ["H", 0.6667, 0.1667, 0.2197], ["H", 0.8333, 0.5, 0.2197], ["H", 0.0, 0.8333, 0.2197], ["H", 1.0, 0.3333, 0.2197], ["O", 0.8794, 0.1875, 0.5446], ["O", 0.417, 0.6832, 0.5955], ["Sr", 0.8529, 0.6987, 0.898], ["O", 0.034, 0.7573, 0.5964], ["O", 0.8054, 0.1171, 0.9682], ["O", 0.7868, 0.5368, 0.6921], ["Sc", 0.8349, 0.2081, 0.6193], ["O", 0.0471, 0.6509, 0.92], ["O", 0.6665, 0.3567, 0.8106], ["Sr", 0.513, 0.9157, 0.6193], ["Sc", 0.2902, 0.1806, 0.9046], ["O", 0.6474, 0.0577, 0.9179], ["Sr", 0.4599, 0.1941, 0.6233], ["O", 0.8825, 0.2479, 0.7797], ["O", 0.0, 0.307, 0.8402], ["Sc", 0.1775, 0.8815, 0.6239], ["Sc", 0.5192, 0.7051, 0.5652], ["Sr", 0.6313, 0.7982, 0.6949], ["Sc", 0.9848, 0.1793, 0.9478], ["Sr", 0.4681, 0.1619, 0.7869], ["Sr", 0.7818, 0.3493, 0.8881], ["Sr", 0.8608, 0.5269, 0.6234], ["O", 0.2863, 0.004, 0.903], ["O", 0.1948, 0.3102, 0.7576], ["Sr", 0.0001, 0.303, 0.7355], ["O", 0.9674, 0.5016, 0.546], ["O", 0.9482, 0.9461, 0.5464], ["O", 0.9463, 0.393, 0.5948], ["Sr", 0.9811, 0.9762, 0.7163], ["Sr", 0.2293, 0.143, 0.6679], ["O", 0.1167, 0.2187, 0.6982], ["Sr", 0.4794, 0.9738, 0.8855], ["O", 0.7026, 0.1092, 0.5837], ["O", 0.4314, 0.3555, 0.922], ["O", 0.044, 0.7515, 0.6501], ["O", 0.3471, 0.9721, 0.5954], ["Sr", 0.4649, 0.5194, 0.8872], ["O", 0.0411, 0.5637, 0.9695], ["Sc", 0.6905, 0.1707, 0.9472], ["Sc", 0.888, 0.504, 0.9446], ["O", 0.6436, 0.497, 0.8679], ["O", 0.7064, 0.2746, 0.6305], ["O", 0.7114, 0.7982, 0.5841], ["Sc", 0.814, 0.008, 0.5694], ["O", 0.655, 0.2989, 0.5465], ["Sr", 0.8757, 0.1443, 0.6759], ["O", 0.7419, 0.4728, 0.9198], ["O", 0.9684, 0.5517, 0.8655], ["O", 0.1954, 0.5014, 0.8799], ["Sr", 0.1841, 0.5323, 0.9396], ["Sr", 0.2339, 0.83, 0.6827], ["O", 0.9096, 0.3248, 0.9334], ["Sc", 0.5215, 0.366, 0.5655], ["Sr", 0.6511, 0.2764, 0.7089], ["Sr", 0.2694, 0.8882, 0.9417], ["Sr", 0.1715, 0.9589, 0.8569], ["O", 0.6314, 0.886, 0.5434], ["Sc", 0.1001, 0.5111, 0.8465], ["O", 0.9952, 0.0272, 0.9651], ["Sc", 0.3054, 0.2959, 0.9518], ["O", 0.6801, 0.4846, 0.5882], ["O", 0.181, 0.5844, 0.8147], ["Sc", 0.8324, 0.3119, 0.566], ["Sr", 0.0695, 0.2499, 0.8776], ["O", 0.7316, 0.6429, 0.6438], ["Sc", 0.6217, 0.5175, 0.9405], ["Sr", 0.3373, 0.351, 0.7233], ["Sr", 0.5376, 0.5525, 0.6146], ["Sr", 0.3435, 0.8404, 0.8181], ["Sr", 0.7496, 0.1886, 0.8225], ["O", 0.351, 0.9549, 0.6459], ["O", 0.3209, 0.0495, 0.8222], ["O", 0.3436, 0.6681, 0.5452], ["Sr", 0.1159, 0.3567, 0.795], ["O", 0.2658, 0.7946, 0.8616], ["O", 0.6252, 0.1722, 0.8609], ["O", 0.4257, 0.2367, 0.6947], ["O", 0.8653, 0.8944, 0.677], ["Sr", 0.1681, 0.2752, 0.6123], ["O", 0.8011, 0.6274, 0.9636], ["Sc", 0.1786, 0.6732, 0.8904], ["O", 0.5548, 0.006, 0.7974], ["O", 0.9292, 0.8208, 0.8609], ["Sr", 0.6862, 0.0504, 0.7607], ["O", 0.3637, 0.3596, 0.6439], ["O", 0.737, 0.0187, 0.6376], ["O", 0.139, 0.2077, 0.922], ["O", 0.0318, 0.798, 0.7021], ["O", 0.468, 0.4678, 0.9671], ["O", 0.3128, 0.1388, 0.9659], ["O", 0.3457, 0.7552, 0.9135], ["O", 0.011, 0.2818, 0.6418], ["Sr", 0.8105, 0.416, 0.772], ["Sr", 0.5537, 0.8248, 0.9384], ["Sr", 0.1642, 0.653, 0.5747], ["O", 0.1527, 0.3314, 0.9668], ["Sr", 0.2043, 0.4448, 0.6728], ["O", 0.5084, 0.0081, 0.9643], ["O", 0.2783, 0.2333, 0.8717], ["O", 0.4491, 0.5596, 0.6955], ["O", 0.1525, 0.045, 0.6249], ["O", 0.3553, 0.6967, 0.9662], ["Sr", 0.4972, 0.2729, 0.8448], ["Sc", 0.9694, 0.5425, 0.7062], ["Sc", 0.8925, 0.725, 0.6736], ["O", 0.9732, 0.5078, 0.7407], ["Sr", 0.8698, 0.9061, 0.6273], ["O", 0.9552, 0.092, 0.5943], ["O", 0.1978, 0.8535, 0.5463], ["O", 0.6195, 0.2238, 0.751], ["O", 0.768, 0.9839, 0.723], ["Sr", 0.1676, 0.0252, 0.5747], ["O", 0.3637, 0.1755, 0.5459], ["O", 0.1552, 0.6029, 0.6909], ["Sr", 0.4735, 0.0207, 0.5601], ["O", 0.6995, 0.34, 0.9653], ["Sr", 0.5595, 0.4602, 0.6728], ["Sr", 0.8212, 0.6036, 0.8395], ["Sr", 0.8499, 0.6973, 0.5685], ["O", 0.8846, 0.33, 0.6993], ["O", 0.5322, 0.5353, 0.5463], ["O", 0.6265, 0.6648, 0.9195], ["O", 0.3826, 0.3044, 0.5908]]}, "definitions": "The barrier for holes is the channel's valence edge less the insulator's, and that for electrons is the insulator's conduction edge less the channel's. By our own rule, the glass's valence edge passes over one filled level for every 20 anions, which in oxides usually puts it 0.2 to 0.7 eV under the highest, and with nitrogen can put it further. Its conduction edge passes over up to as many empty levels that are spread over fewer than ten atoms.", "run_times": ["r²SCAN and HSE06 on the channel's crystal (4 atoms): 11 s on 16 vCPUs (Intel Xeon).", "melt, quench and vibrations of the glass with PET-MAD, 6 runs (101 atoms): 1,729 to 1,789 s each on 4 vCPUs (AMD EPYC).", "r²SCAN relaxation of the glass in the DFT code, 6 runs (101 atoms): 144 to 519 s each on 16 vCPUs (AMD EPYC, Intel Xeon).", "levels of the glass in the DFT code, once with HSE06 and twice with dielectric-dependent PBE0, 6 runs (101 atoms): 299 to 810 s each on 16 vCPUs (AMD EPYC, Intel Xeon).", "melt and quench of the insulator on the channel with PET-MAD, 10 runs (291 atoms): 1,248 to 2,898 s each on 16 vCPUs (AMD EPYC, Intel Xeon).", "r²SCAN relaxation of the stack in the DFT code, 10 runs (381 atoms): 662 to 1,728 s each on 16 vCPUs (Intel Xeon)."]}